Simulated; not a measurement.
{"formula": "BaSb2F12", "space_group": "P-1", "property": "point defect", "of": {"defect": "Si on Sb's site"}, "method": {"name": "DD-RSH-CAM supercell at one k-point, with the atoms held where r²SCAN+rVV10 left them after a search in PBEsol, and corrected for its size", "program": "Our DFT code for the hybrid's energies, with VASP 6.6.1 for the search and the defect's orbitals, our DFT code for the band gap and the permittivities, and pydefect 0.10.1 for the correction", "known_error": "Four deep acceptors' levels were 0.4 to 1.2 eV deeper than measured. Those checks against measurement, and any on this hybrid's levels in the notes, took its energies from VASP, and weren't repeated with our DFT code's, which are used here."}, "notes": ["Charges from +1 to −1 were calculated, in a supercell of 60 atoms whose images lie 9.8 Å apart. There, at one mean-value k-point, away from Γ, VASP relaxed ten defect structures with PBEsol, and then, with r²SCAN+rVV10, the best at each charge that the defect held. A relaxation stops, often at its first step in the second functional, once it is predicted to gain under 4 meV more in the first or 8 meV in the second, and that gain is counted. One that runs out of steps may have up to 50 meV left. The size correction (after Kumagai and Oba) uses a static permittivity of 5.1 to 6.2 by axis.", "Only the nearest neighbours are listed, so longer bonds may be left out.", "In our tests on seven alkali halides, DD-RSH-CAM's gap was within 0.45 eV of the measured one in five, and 0.8 and 1.3 eV too wide in the two fluorides. So this gap may be too wide, and levels may lie nearer one edge or both than is given.", "The remaining notes are on the crystal's structure and ground state.", "The gap of a halide in r²SCAN+rVV10 is typically 25 to 35% too narrow, by our tests."], "caution": "Some of these results are doubtful; see the notes after them.", "values": {"host_band_gap_eV": 11.69, "stable_charges": [0, -1], "further_charges_may_be_stable": true, "transition_levels": [{"charges": "0/-1", "above_valence_band_eV": 5.48, "below_conduction_band_eV": 6.21}]}, "structure": {"cell": {"a": 4.916, "b": 4.924, "c": 8.864, "alpha": 101.96, "beta": 91.98, "gamma": 96.94}, "sites": [["Ba", "1a", 0, 0, 0], ["Sb", "2i", 0.4023, 0.3105, 0.7181], ["F", "2i", 0.1253, 0.4637, 0.8501], ["F", "2i", 0.1724, 0.9657, 0.7027], ["F", "2i", 0.2405, 0.4017, 0.547], ["F", "2i", 0.3116, 0.8524, 0.3812], ["F", "2i", 0.3781, 0.336, 0.2176], ["F", "2i", 0.4593, 0.7797, 0.092]], "relaxed_in": "r²SCAN+rVV10", "starting_structure": "a calculated one from the Materials Project"}, "ground_state": {"method": "r²SCAN+rVV10", "program": "our DFT code", "energy_above_hull_meV_per_atom": 0, "magnetic_order": "none"}, "notes_on_the_results": {"notes": ["VASP then ran DD-RSH-CAM on three of the defect's structures and on the perfect cell, with the atoms held. Those are the states that were stable in r²SCAN or might become so, and the hybrid hasn't tested any other charge. The valence-band top is the perfect cell's highest level, moved by r²SCAN's step from its k-point to the true top, and the gap of 11.7 eV is DD-RSH-CAM's by our DFT code. These values leave out spin–orbit coupling, which hardly changes the ground state's gap. DD-RSH-CAM's share of exact exchange falls from 100% at short range to 45% at long range, which is the inverse of the crystal's electronic permittivity, and is half way between at 0.3 Å. Our DFT code then ran each of VASP's DD-RSH-CAM supercells again, with its own PAW files, starting from VASP's spins, and sought no other spin. The hybrid's energies and forces, the potentials for its size corrections and the perfect cell's levels are all our DFT code's. VASP's runs give only the shapes and heights of the defect's orbitals, which decide whether a state counts, and the atoms' shares of the spin.", "As the Fermi level rises through the gap, the defect's charge goes from 0 to −1. (0/−1) lies 5.48 eV above the valence-band top and 6.21 eV below the conduction-band bottom. No positive state was found to be stable in the gap (but no starting structure put a second hole into the first one's distortion).", "Counting from the valence-band top, the study from r²SCAN+rVV10's energies, in HSE06's gap of 7.4 eV, has (0/−1) at 4.31 eV. That puts (0/−1) 3.08 eV below HSE06's conduction-band bottom. That study's energy at a charge of 0 isn't plain r²SCAN's, whose self-interaction tends to spread a carrier. The trapped hole's energy is taken from its orbital, as calculated in the same structure without that carrier. That study's figures are by VASP.", "At a charge of −1, it has 6 F at 1.62 to 1.80 Å, where Sb had 6 F at 1.85 to 1.95 Å, and lies 0.3 Å off the site. At a charge of 0, with one unpaired electron and 97% of the atoms' spin on two F, it has 6 F at 1.66 to 1.72 Å, where Sb had 6 F at 1.85 to 1.95 Å, and lies 0.3 Å off the site.", "At a charge of 0, DD-RSH-CAM leaves a force of 1.3 eV/Å, net of any in the perfect cell, on an atom, so that state might gain up to some tenths of an eV by relaxing. With self-interaction taken out, the study in r²SCAN traps a hole 4.31 eV from the valence-band top, at a charge of 0. Methods can differ by half an eV or more on such a carrier, even on one structure.", "The remaining notes are on the crystal's structure and ground state.", "The crystal's relaxation began in space group P1 with 15 atoms in the primitive cell, and ended within 0.03 Å of the higher symmetry of space group P-1."]}, "run_times": {"this_property": ["Our DFT code, r²SCAN DFPT permittivity and Born charges with their ground state (15 atoms, 48 k-points, further k-points of its own for the field's response): 10 s on 16 vCPUs (AMD EPYC).", "Our DFT code, RPA@r²SCAN dielectric matrix at one q-point with its ground state (15 atoms, 4 k-points, 867 empty bands, 150 eV screening cutoff): 18 s on 16 vCPUs (AMD EPYC).", "Our DFT code, DD-RSH-CAM single point (15 atoms, 24 k-points): 57 s on 16 vCPUs (AMD EPYC).", "Our DFT code, DD-RSH-CAM's screened stand-in single point with band energies (15 atoms, 24 k-points, bands at 3 k-points): 84 s on 16 vCPUs (AMD EPYC).", "Our DFT code, r²SCAN single point (15 atoms, 48 k-points): 14 s on 4 vCPUs (AMD EPYC).", "Our DFT code, r²SCAN single point (15 atoms, 192 k-points): 14 s on 16 vCPUs (AMD EPYC).", "Our DFT code, r²SCAN single point with band energies, 2 runs (15 atoms): 9 s (96 k-points, bands at 4 k-points) and 17 s (48 k-points, bands at 184 k-points) on 16 vCPUs (AMD EPYC).", "Our DFT code, r²SCAN single point with band energies (15 atoms, 48 k-points, bands at 37 k-points): 22 s on 4 vCPUs (AMD EPYC).", "Our DFT code, HSE06 single point with band energies (15 atoms, 24 k-points, bands at 3 k-points): 69 s on 16 vCPUs (AMD EPYC).", "Our DFT code, r²SCAN DFPT Γ-point phonons, permittivity and Born charges with their ground state (15 atoms, 48 k-points, further k-points of its own for the field's response): 32 s on 16 vCPUs (AMD EPYC).", "pydefect, finite-size charge corrections, 22 runs: 2 to 4 s each on 4 vCPUs, summing to 63 s.", "Our DFT code, DD-RSH-CAM single point of a supercell, 4 runs (60 atoms, 1 k-point): from 1.9 min to 24 min (spin-polarised) on 4 vCPUs (Intel Xeon), summing to 33 min.", "Its runs, timed or not, include those on the perfect crystal, and the semilocal search for the defect's structures."]}}